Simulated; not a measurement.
{"formula": "Tb2Ti2O5S2", "space_group": "I4/mmm", "property": "point defect", "of": {"defect": "Ho on Tb's site"}, "method": {"name": "HSE06 supercell at one k-point, with the atoms held where r²SCAN left them after a search in PBEsol, and corrected for its size, with the 4f electrons of Ho held in the core, as many as Ho³⁺ has", "program": "VASP 6.6.1, with our DFT code for the band gap and the permittivities, and pydefect 0.10.1 for the correction", "known_error": "This sort of defect wasn't checked systematically, but donors' levels deeper than 0.1 eV were 0.3 eV from measured ones on average, and anion vacancies' 0.5 eV; any level at which the 4f shell of Ho gains or loses an electron is missing, and so is any charge that needs one."}, "notes": ["Charges from +2 to −2 were calculated, in a supercell of 99 atoms whose images lie 11.3 Å apart. There, at one mean-value k-point, away from Γ, VASP relaxed 16 defect structures with PBEsol, and then, with r²SCAN, the best at each charge that the defect held. A relaxation stops, often at its first step in the second functional, once it is predicted to gain under 4 meV more in the first or 8 meV in the second, and that gain is counted. One that runs out of steps may have up to 50 meV left. The size correction (after Kumagai and Oba) uses a static permittivity of 24 to 42 by axis.", "The 4f electrons of Ho are held in the core, so any band edge, level or trapping that they would bring is left out.", "An electron that might trap itself beside it wasn't sought. Only the nearest neighbours are listed, so longer bonds may be left out.", "The remaining notes are on the crystal's structure and ground state.", "Tb is calculated as trivalent, with its 4f electrons held in the core, so their moment and levels are left out. Its PAW file is pslibrary's, regenerated with an added f projector that was set by agreement with VASP.", "Tb's filled 4f level can really lie above the anions' bands, and narrow the gap greatly."], "values": {"host_band_gap_eV": 1.89, "stable_charges": [0], "transition_levels": []}, "structure": {"cell": {"a": 3.778, "c": 22.951}, "sites": [["Tb", "4e", 0, 0, 0.3339], ["Ti", "4e", 0, 0, 0.0783], ["O", "2a", 0, 0, 0], ["O", "8g", 0, 0.5, 0.099], ["S", "4e", 0, 0, 0.2046]], "relaxed_in": "r²SCAN", "starting_structure": "a measured one from the Crystallography Open Database"}, "ground_state": {"method": "r²SCAN", "program": "our DFT code", "energy_above_hull_meV_per_atom": 0, "magnetic_order_without_4f_moments": "none"}, "notes_on_the_results": {"notes": ["VASP then ran HSE06 on one of the defect's structures and on the perfect cell, with the atoms held. Those are the states that were stable in r²SCAN or might become so, and the hybrid hasn't tested any other charge. The valence-band top is the perfect cell's highest level, moved by r²SCAN's step from its k-point to the true top, and the gap of 1.9 eV is HSE06's by our DFT code. The 4f electrons of Tb are held in the core, so any band edge, level or trapping that they would bring is left out.", "The defect is neutral at every Fermi level, with no level found in the gap. No positive state was found to be stable in the gap. No negative state was found to be stable in the gap.", "Counting from the valence-band top, the study from r²SCAN's energies, in the same gap, has no level in the gap.", "At a charge of 0, it has 4 O at 2.41 Å and 5 S at 2.80 to 2.98 Å, where Tb had 4 O at 2.44 Å and 5 S at 2.81 to 2.97 Å.", "The remaining notes are on the crystal's structure and ground state.", "At its size, the gap in r²SCAN is typically 20 to 40% too narrow, by our tests, and can be under half the real one."]}, "run_times": {"this_property": ["Our DFT code, r²SCAN single point (11 atoms, 72 k-points): 11 s on 4 vCPUs (AMD EPYC).", "Our DFT code, HSE06 single point with band energies (11 atoms, 147 k-points, bands at 1 k-point): 84 s on 16 vCPUs (AMD EPYC).", "Our DFT code, r²SCAN single point with band energies (11 atoms, 144 k-points, bands at 4 k-points): 11 s on 4 vCPUs (AMD EPYC).", "Our DFT code, r²SCAN DFPT Γ-point phonons, permittivity and Born charges with their ground state (11 atoms, 128 k-points, 512-point k-mesh for the field's response in a reduced basis, 1,536-point k-mesh for the sum of the electric susceptibility): 8.1 min on 16 vCPUs (AMD EPYC).", "pydefect, finite-size charge corrections, 18 runs: 2 to 7 s each on 4 vCPUs (AMD EPYC), summing to 54 s.", "Its runs, timed or not, include those on the perfect crystal, and the semilocal search for the defect's structures."]}}